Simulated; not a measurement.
{"formula": "PSe2", "space_group": "C2/m", "property": "relaxed structure and formation energy", "method": {"name": "r²SCAN+rVV10", "program": "dft", "known_error": "On layered crystals in our tests, it missed measured formation enthalpies by 0.08 eV per atom and volumes by 1.9% on average. Its competing phases and elements may have used any of our builds. Put on one zero, their energies agreed within 0.13 meV per atom in nine of ten, but about one magnetic run in fifty ended in another state."}, "notes": ["DFT took every step of the relaxation. No distortion of lower symmetry was looked for, except any that an order of spins or orbitals brings, so the crystal may be unstable against one.", "The hull is built from a list of measured and predicted phases of these elements, in the same method. Most of those were relaxed by a learned potential and then loosely by DFT, which in a few left the potential's cell as it was.", "A label such as P1 counts that element's sites, in the structure's order.", "Our list of phases has no other structure of this formula, so none was compared."], "caution": "Some of these results are doubtful; see the notes after them.", "structure": {"cell": {"a": 15.196, "b": 3.729, "c": 11.907, "beta": 123.01}, "sites": [["P", "4i", 0.1346, 0, 0.4491], ["P", "4i", 0.178, 0, 0.0494], ["Se", "4i", 0.1757, 0, 0.8572], ["Se", "4i", 0.2959, 0, 0.6433], ["Se", "4i", 0.4072, 0, 0.4336], ["Se", "4i", 0.467, 0, 0.0702]], "relaxed_in": "r²SCAN+rVV10", "before_relaxation": {"source": "a guess, made by putting other elements into another crystal's structure, and relaxing or resizing it with learned potentials", "space_group": "C2/m", "cell": {"a": 14.985, "b": 3.759, "c": 12.295, "beta": 122.45}, "sites": [["P", "4i", 0.1383, 0, 0.4592], ["P", "4i", 0.1744, 0, 0.0397], ["Se", "4i", 0.1763, 0, 0.8577], ["Se", "4i", 0.3002, 0, 0.6419], ["Se", "4i", 0.4073, 0, 0.4318], ["Se", "4i", 0.4685, 0, 0.0697]]}}, "values": {"formation_energy_eV_per_atom": 0.058, "energy_above_hull_meV_per_atom": 117, "cohesive_energy_eV_per_atom": 2.93, "band_gap_eV": 0.54, "gap_is_direct": false, "least_direct_gap_eV": 0.74, "density_g_per_cm3": 4.43, "volume_Å3_per_atom": 23.58, "magnetic_order": "none", "dimensions_of_bonding": 2, "is_polar": false, "nearest_neighbours_Å": {"P–Se": 2.27, "Se–Se": 2.37}, "neighbours": {"P1": "5 Se (1 at 2.28, 2 at 2.61 and 2 at 2.66 Å)", "P2": "5 Se (1 at 2.27, 2 at 2.63 and 2 at 2.64 Å)", "Se1": "3 P (1 at 2.27 and 2 at 2.64 Å)", "Se2": "3 P (1 at 2.28 and 2 at 2.66 Å)", "Se3": "1 Se at 2.37 Å and 2 P at 2.61 Å", "Se4": "1 Se at 2.37 Å and 2 P at 2.63 Å"}, "lowest_mixture_of_other_formulas": [{"formula": "P2Se3", "space_group": "P2_1/c", "share_of_atoms": 0.625, "formation_energy_eV_per_atom": -0.069, "structure_is_by_analogy": true}, {"formula": "P2Se7", "space_group": "P-1", "share_of_atoms": 0.375, "formation_energy_eV_per_atom": -0.041, "structure_is_by_analogy": true}], "energy_above_that_mixture_meV_per_atom": 117}, "notes_on_the_results": {"notes": ["With a gap as narrow as this crystal's, r²SCAN+rVV10 can put the wrong valley lowest, as it does in Ge.", "Through its 5 Se, each P shares edges with 4 P.", "The strongest bonds, judged by their lengths, form layers, and the shortest contact between those is Se–Se at 3.35 Å.", "The formation energy is relative to black P (measured enthalpies usually start from red P or else from white P, which lies higher) and trigonal Se.", "No moments survive from a start with parallel spins.", "The band gap is indirect, from a point near k = (1, 0.21, 0) to a point near k = (0.53, 0, −0.42). The least direct gap lies at a point near k = (0.89, 0.22, −0.4). Here k is in the reciprocal axes of the conventional cell.", "At its size, the gap in r²SCAN+rVV10 is typically 20 to 40% too narrow, by our tests, and can be under half the real one."]}, "run_times": {"relaxation_and_ground_state": ["The learned potential PET-MAD, first guess at the structure, which DFT may not use (12 atoms): 12 s on 4 vCPUs (AMD EPYC).", "r²SCAN+rVV10 single point, 2 runs (12 atoms, 36 k-points, spin-polarised): 15 to 16 s each on 4 vCPUs (AMD EPYC).", "r²SCAN+rVV10 relaxation, 7 runs (12 atoms): from 7 s (80 k-points, 2 steps) to 29 s (80 k-points, 10 steps) on 16 vCPUs, summing to 96 s.", "r²SCAN+rVV10 single point with band energies, 4 runs (12 atoms, 80 k-points): from 8 s (bands at 15 k-points) to 15 s (bands at 148 k-points) on 16 vCPUs (AMD EPYC), summing to 40 s.", "Together these used 39 vCPU-minutes."]}}